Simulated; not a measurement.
{"material": "amorphous SiO₂/largely crystalline HfO₂ with an oxide layer of 75% Ce and 25% Gd", "family": "dipole layers between amorphous silica and largely crystalline hafnia", "design": {"dopant": "Ce", "codopant": "Gd", "share": 25}, "added_cations_1e14_per_cm2": {"Ce": 5.44, "Gd": 1.81}, "method": "Learned potentials made this structure. NEP89 quenched the two films, and PET-MAD relaxed them, and then, with every mass set to 25 u, melted the middle of the stack at 5000 K, held it at 3200 K for 4.5 ps, cooled it to 1400 K in 9 ps and then to 100 K, and relaxed it. r²SCAN in VASP at 420 eV (PAW, Γ point, dipole correction) then relaxed it for up to 12 steps, towards 0.12 eV/Å. Atoms tagged 0 stayed where the potentials put them, and those tagged 2 moved as one body. A threshold shift is the vacuum step of a blank, which is the same stack with a layer of HfO₂, less this stack's. The learned potential is poor for open 4f shells, so it melted Y in place of Gd, and only the DFT relaxation tells the two apart. There Gd is trivalent, with its 4f electrons held in the core, so their levels are left out of the gap. Our DFT code has no PAW file of Eu, Gd or Yb with 4f in the core, so VASP calculated these cells. The undoped ones are our DFT code's.", "check_against_measurements": "This method missed its check: for six elements, differences between mean shifts were 0.32 V off, where 0.25 was allowed and predicting no change gives 0.44. That supports a large change's direction, and not its size. The other quantities are unchecked. No measured shift was compared for Ce. Measured with Gd alone, in other stacks: about −0.35 V from a cap of unknown dose, though +0.11 V without the gate's silicon overlayer (Caraveo-Frescas et al., Applied Physics Letters, 2012).", "limits": "There is no silicon channel, gate metal or fixed charge, and the layer was put at the interface by hand. The potentials have no explicit long-range electrostatics. PET-MAD's energies favour large dipoles more than r²SCAN's do, so it probably exaggerates differences between layers. The slab's free faces can set its gap. The melt's height is fixed by an assumed volume for each oxide, which the added thickness mostly repeats.", "note": "This is one small glass. Its step scatters from glass to glass by 0.6 to 1.2 V, depending on the layer, so only the mean of many is a prediction. A state's shares are of its weight inside VASP's PAW spheres, and another division would give other shares.", "zero_of_the_shifts": "The blank only adds HfO₂ to HfO₂, which should shift nothing, yet its vacuum step lies 0.26 ± 0.05 V from that of the stack with no layer, for an unknown cause. So the zero of these shifts is unsure by about that much, and those from the blank were mostly more negative than the measured ones.", "threshold_shift_of_all_cells_V": {"mean": -0.508, "standard_error": 0.065, "cells": 121, "mean_from_the_stack_with_no_layer": -0.233}, "r2SCAN": {"vacuum_step_hafnia_less_silica_eV": -0.339, "slab_gap_eV": 0.442, "highest_filled_state_shares": {"Si": 0.0, "O": 0.94, "Hf": 0.06, "Ce": 0.0, "Gd": 0.0}, "lowest_empty_state_shares": {"Si": 0.0, "O": 0.02, "Hf": 0.0, "Ce": 0.98, "Gd": 0.0}, "threshold_shift_V": -1.277, "largest_force_left_eV_per_angstrom": 0.313, "dopants": {"Ce": {"effective_coordination_number": 4.91, "oxygen_bond_angstrom": 2.232, "share_of_its_oxygens_on_Si": 0.55, "share_of_its_oxygens_on_Hf": 0.59}, "Gd": {"effective_coordination_number": 5.68, "oxygen_bond_angstrom": 2.285, "share_of_its_oxygens_on_Si": 0.27, "share_of_its_oxygens_on_Hf": 0.91}}, "Si_O_Si_bridges": 39, "oxygens_on_one_Si": 18, "O_O_bonds": 0}, "structure_from_the_learned_potentials": {"cell_angstrom": [10.5, 10.5, 29.0], "elements": "Si O Si O O O O O O Si O O O O Si Si O Si O Si O O O O Si O Si Si O O Si O O Si Si Si O O O Si O Si O O O Si Si Si Si O O O O O O O O O O O Si Si O O Si O O Si O O O O Hf O O O O O O O O O O O Hf Hf Hf O Hf O O O O O Hf Hf O O Hf O Hf O O O Hf O O O O Hf Hf O O Hf O O O O Hf Hf O O Hf Hf O O Hf O O Hf O O O Hf Hf O O O Hf O Hf O Hf O O Ce Ce Ce O Gd O Ce O O O O O O Gd O O O Ce Ce O O O", "tags": "11101010110010101110000110000110000010011010110111100110111000100001110011112122211211121222111221212222121122212221211121121112211112211221222211111111111111111111111", "positions_angstrom": [[10.052, 9.366, 13.764], [0.16, 1.037, 10.47], [4.893, 0.215, 12.962], [9.895, 1.526, 6.075], [0.602, 4.419, 12.769], [2.95, 8.216, 5.352], [9.556, 9.191, 12.179], [3.954, 6.67, 8.777], [8.071, 4.742, 12.623], [0.33, 3.627, 15.564], [7.539, 0.433, 5.306], [5.524, 9.154, 5.277], [2.931, 6.45, 11.994], [8.316, 4.594, 7.718], [6.659, 7.278, 10.439], [4.426, 3.384, 8.6], [4.103, 1.084, 11.82], [7.176, 4.737, 8.836], [2.173, 2.389, 10.358], [0.412, 2.685, 6.617], [1.203, 8.597, 7.264], [1.874, 0.763, 8.242], [1.94, 2.366, 6.201], [6.895, 6.271, 9.213], [9.767, 8.052, 11.018], [10.326, 4.081, 6.052], [7.068, 9.426, 5.748], [8.041, 10.284, 8.347], [0.317, 2.795, 8.246], [5.615, 8.405, 9.832], [2.505, 9.928, 14.381], [9.375, 7.399, 7.298], [2.1, 6.208, 6.847], [9.219, 7.242, 5.68], [4.06, 9.236, 6.007], [2.875, 1.327, 7.052], [6.746, 2.327, 11.951], [3.12, 4.274, 8.272], [8.546, 5.795, 5.355], [7.851, 3.486, 11.659], [10.265, 2.499, 14.5], [1.636, 7.568, 6.074], [8.247, 7.561, 10.861], [5.764, 4.244, 8.247], [7.696, 3.944, 10.126], [3.573, 2.509, 11.251], [8.265, 1.59, 6.183], [4.185, 8.222, 9.072], [2.03, 7.091, 10.82], [4.617, 3.1, 10.183], [7.752, 10.258, 9.915], [0.289, 7.352, 5.147], [3.415, 0.221, 6.008], [9.166, 2.512, 11.848], [2.88, 8.393, 10.149], [9.588, 9.929, 8.011], [5.848, 8.446, 15.476], [3.066, 3.407, 12.492], [9.265, 0.234, 14.071], [7.849, 1.303, 7.762], [10.303, 8.498, 8.061], [2.657, 5.803, 8.321], [1.644, 6.089, 9.566], [7.112, 9.356, 7.38], [8.732, 4.411, 6.174], [4.313, 8.902, 7.558], [8.168, 8.371, 5.146], [1.032, 1.7, 9.309], [1.149, 9.378, 13.632], [10.481, 8.319, 9.625], [4.19, 2.051, 7.698], [7.878, 3.098, 5.681], [6.018, 1.523, 16.046], [0.356, 2.605, 16.828], [0.49, 6.06, 20.275], [2.269, 1.018, 14.448], [0.707, 4.37, 23.853], [0.916, 3.428, 19.713], [4.209, 4.37, 23.853], [0.708, 9.619, 23.854], [9.46, 1.961, 21.844], [4.13, 0.655, 20.133], [2.955, 3.848, 17.917], [7.708, 9.618, 23.853], [7.721, 9.94, 18.608], [0.626, 10.175, 18.578], [5.954, 6.806, 19.427], [4.21, 9.619, 23.853], [4.219, 5.01, 16.665], [5.959, 9.936, 22.034], [5.957, 1.963, 21.844], [9.46, 9.936, 22.033], [9.54, 9.086, 19.374], [4.227, 6.114, 20.12], [9.685, 2.391, 19.795], [2.458, 8.468, 23.424], [4.205, 7.179, 23.791], [7.881, 3.246, 19.628], [9.46, 3.219, 23.426], [6.241, 1.002, 18.139], [4.209, 5.804, 22.323], [7.711, 4.369, 23.854], [7.711, 7.177, 23.794], [4.21, 1.929, 23.8], [9.453, 7.073, 19.537], [2.458, 4.688, 22.035], [4.274, 0.483, 16.571], [7.84, 2.234, 15.967], [9.46, 4.683, 22.031], [5.959, 3.218, 23.427], [9.46, 8.468, 23.425], [4.472, 3.203, 19.869], [0.709, 7.177, 23.797], [4.21, 0.557, 22.328], [2.453, 7.214, 21.84], [7.728, 6.146, 20.13], [0.71, 1.928, 23.799], [2.09, 8.821, 18.527], [7.72, 8.093, 15.981], [2.447, 5.185, 13.511], [2.461, 1.966, 21.845], [0.24, 10.008, 16.607], [6.198, 2.218, 19.793], [2.459, 3.22, 23.428], [0.662, 0.86, 20.241], [2.74, 9.01, 15.682], [9.447, 1.137, 16.062], [5.96, 4.686, 22.035], [5.96, 7.212, 21.842], [2.683, 2.342, 19.752], [7.917, 7.738, 17.922], [7.448, 6.713, 14.477], [5.913, 8.819, 19.063], [7.71, 0.554, 22.326], [0.708, 5.806, 22.324], [7.614, 0.623, 20.261], [2.828, 6.392, 17.181], [7.709, 1.927, 23.796], [0.71, 0.556, 22.327], [0.084, 6.751, 17.856], [7.711, 5.803, 22.324], [9.462, 7.211, 21.842], [5.959, 8.469, 23.423], [2.46, 9.94, 22.036], [5.53, 1.058, 14.167], [4.043, 9.915, 18.323], [1.23, 7.633, 16.36], [5.403, 7.387, 13.733], [9.854, 4.895, 15.558], [2.745, 2.109, 16.35], [1.192, 6.495, 14.38], [0.722, 2.284, 12.511], [3.81, 9.559, 13.436], [4.846, 3.118, 16.145], [0.507, 7.173, 11.632], [1.913, 3.942, 15.215], [2.286, 1.036, 18.232], [5.99, 6.755, 11.804], [2.237, 5.615, 19.173], [4.127, 5.693, 14.665], [9.338, 1.016, 18.263], [7.865, 10.081, 16.514], [9.506, 5.875, 13.694], [7.88, 0.527, 11.887], [6.132, 9.793, 12.421], [9.544, 8.186, 14.77], [5.631, 5.872, 17.69]]}, "structure_after_r2SCAN": {"cell_angstrom": [10.5, 10.5, 29.0], "elements": "Si O Si O O O O O O Si O O O O Si Si O Si O Si O O O O Si O Si Si O O Si O O Si Si Si O O O Si O Si O O O Si Si Si Si O O O O O O O O O O O Si Si O O Si O O Si O O O O Hf O O O O O O O O O O O Hf Hf Hf O Hf O O O O O Hf Hf O O Hf O Hf O O O Hf O O O O Hf Hf O O Hf O O O O Hf Hf O O Hf Hf O O Hf O O Hf O O O Hf Hf O O O Hf O Hf O Hf O O Ce Ce Ce O Gd O Ce O O O O O O Gd O O O Ce Ce O O O", "tags": "11101010110010101110000110000110000010011010110111100110111000100001110011112122211211121222111221212222121122212221211121121112211112211221222211111111111111111111111", "positions_angstrom": [[9.935, 9.373, 13.739], [0.17, 1.043, 10.476], [4.762, 0.188, 12.886], [9.895, 1.526, 6.075], [0.473, 4.414, 12.637], [2.95, 8.216, 5.352], [9.492, 9.188, 12.144], [3.954, 6.67, 8.777], [7.874, 4.667, 12.661], [0.14, 3.657, 15.47], [7.539, 0.433, 5.306], [5.524, 9.154, 5.277], [2.893, 6.489, 11.979], [8.316, 4.594, 7.718], [6.628, 7.269, 10.4], [4.426, 3.384, 8.6], [3.979, 1.076, 11.76], [7.166, 4.768, 8.814], [2.125, 2.45, 10.331], [0.412, 2.685, 6.617], [1.203, 8.597, 7.264], [1.874, 0.763, 8.242], [1.94, 2.366, 6.201], [6.897, 6.316, 9.138], [9.725, 8.048, 10.997], [10.326, 4.081, 6.052], [7.068, 9.426, 5.748], [8.041, 10.284, 8.347], [0.317, 2.795, 8.246], [5.594, 8.418, 9.822], [2.395, 9.938, 14.328], [9.375, 7.399, 7.298], [2.1, 6.208, 6.847], [9.219, 7.242, 5.68], [4.06, 9.236, 6.007], [2.875, 1.327, 7.052], [6.624, 2.294, 11.884], [3.12, 4.274, 8.272], [8.546, 5.795, 5.355], [7.74, 3.456, 11.633], [10.136, 2.506, 14.4], [1.636, 7.568, 6.074], [8.218, 7.514, 10.874], [5.764, 4.244, 8.247], [7.64, 3.994, 10.131], [3.512, 2.539, 11.237], [8.265, 1.59, 6.183], [4.166, 8.228, 9.061], [1.997, 7.118, 10.791], [4.584, 3.112, 10.189], [7.764, 10.218, 9.919], [0.289, 7.352, 5.147], [3.415, 0.221, 6.008], [9.036, 2.462, 11.801], [2.846, 8.415, 10.112], [9.588, 9.929, 8.011], [5.748, 8.478, 15.352], [2.985, 3.434, 12.474], [9.144, 0.248, 13.985], [7.849, 1.303, 7.762], [10.303, 8.498, 8.061], [2.657, 5.803, 8.321], [1.624, 6.097, 9.549], [7.112, 9.356, 7.38], [8.732, 4.411, 6.174], [4.313, 8.902, 7.558], [8.168, 8.371, 5.146], [1.031, 1.709, 9.296], [1.032, 9.304, 13.667], [10.453, 8.33, 9.622], [4.19, 2.051, 7.698], [7.878, 3.098, 5.681], [5.83, 1.652, 15.934], [0.139, 2.664, 16.746], [0.303, 6.197, 20.064], [2.132, 1.029, 14.245], [0.534, 4.52, 23.687], [0.756, 3.499, 19.585], [4.036, 4.521, 23.687], [0.536, 9.77, 23.688], [9.288, 2.111, 21.678], [3.941, 0.768, 19.957], [2.795, 3.827, 17.767], [7.536, 9.768, 23.687], [7.468, 10.055, 18.498], [0.371, 10.252, 18.455], [5.812, 6.947, 19.296], [4.037, 9.769, 23.687], [3.998, 5.071, 16.577], [5.787, 10.086, 21.868], [5.784, 2.113, 21.678], [9.287, 10.086, 21.867], [9.276, 9.194, 19.218], [4.104, 6.25, 20.005], [9.512, 2.499, 19.649], [2.285, 8.619, 23.258], [4.033, 7.329, 23.625], [7.705, 3.332, 19.46], [9.287, 3.369, 23.26], [6.135, 1.143, 17.967], [4.036, 5.954, 22.157], [7.538, 4.52, 23.688], [7.538, 7.327, 23.628], [4.037, 2.079, 23.635], [9.242, 7.184, 19.405], [2.286, 4.838, 21.869], [4.144, 0.584, 16.485], [7.674, 2.265, 15.766], [9.287, 4.833, 21.865], [5.786, 3.369, 23.261], [9.287, 8.618, 23.259], [4.275, 3.305, 19.717], [0.536, 7.327, 23.632], [4.038, 0.707, 22.162], [2.28, 7.365, 21.674], [7.553, 6.246, 20.004], [0.537, 2.078, 23.633], [1.785, 8.852, 18.41], [7.585, 8.104, 15.947], [2.278, 5.218, 13.442], [2.288, 2.116, 21.68], [0.092, 10.093, 16.453], [6.014, 2.333, 19.645], [2.286, 3.371, 23.262], [0.469, 0.958, 20.077], [2.655, 9.107, 15.682], [9.261, 1.178, 15.979], [5.788, 4.836, 21.87], [5.787, 7.362, 21.676], [2.514, 2.374, 19.599], [7.536, 7.809, 17.896], [7.313, 6.723, 14.419], [5.646, 8.966, 18.96], [7.538, 0.704, 22.16], [0.536, 5.956, 22.158], [7.422, 0.751, 20.111], [2.554, 6.385, 17.113], [7.536, 2.077, 23.63], [0.538, 0.706, 22.161], [-0.398, 7.002, 17.566], [7.538, 5.953, 22.158], [9.29, 7.362, 21.676], [5.786, 8.619, 23.258], [2.287, 10.09, 21.87], [5.407, 1.033, 14.079], [3.764, 9.911, 18.196], [1.035, 7.714, 16.266], [5.284, 7.332, 13.664], [9.642, 4.908, 15.453], [2.56, 2.145, 16.226], [0.992, 6.491, 14.271], [0.652, 2.292, 12.449], [3.675, 9.537, 13.356], [4.667, 3.226, 15.951], [0.478, 7.186, 11.6], [1.709, 3.988, 15.084], [2.076, 1.028, 18.091], [5.942, 6.702, 11.737], [2.152, 5.577, 19.182], [3.923, 5.756, 14.584], [9.146, 1.089, 18.121], [7.763, 10.072, 16.414], [9.321, 5.882, 13.616], [7.772, 0.514, 11.906], [6.001, 9.761, 12.337], [9.371, 8.201, 14.706], [5.39, 5.942, 17.59]]}, "run_times": ["melt and quench of 2 cells with the learned potential PET-MAD, 64 runs (167 atoms): 2,707 to 6,148 s each on 4 vCPUs (AMD EPYC, Intel Xeon).", "r²SCAN relaxation in VASP, 127 runs (167 atoms): 1,610 to 22,745 s each on 16 vCPUs (AMD EPYC, Intel Xeon).", "HSE06 single point in VASP, 4 runs (167 atoms): 1,684 to 2,945 s each on 16 vCPUs (AMD EPYC, Intel Xeon).", "r²SCAN relaxation in VASP, with no result as it passed its time limit: 24,004 s on 16 vCPUs (Intel Xeon)."]}